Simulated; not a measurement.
{"formula": "C12H11ClN4O2", "space_group": "P-1", "property": "orbital make-up of the electronic states", "method": {"name": "r²SCAN+rVV10, with Löwdin's projections of the states", "program": "our DFT code", "known_error": "In our tests on 61 crystals, our DFT code and VASP agreed within 0.05 eV on a centre and 1 point on a share nine times in ten, but another choice of orbitals often changes a share by 10 to 60% of itself, and typically moves a centre by 0.1 eV, or by 0.3 for an early metal's d and 0.7 for a metal's p."}, "notes": ["Our DFT code projects the states on free atoms' orbitals, made orthogonal by Löwdin's method, and our own script averages over energy, so counts and shares are approximate.", "A shell's centre is the mean energy of the middle 80% of its filled states, over all its element's atoms, and its marks are the means around their 10% and 90% points. Its count includes its share of the bonds, so a formally empty shell has one too.", "Energies are from the valence-band top, and states are counted down to −12 eV. A shell may have gaps between its marks, so its centre is a mean and needn't be a level. Weight in a distant band can pull a mark far out, and the centre too.", "The shares of the highest filled and the lowest empty state are means over any states that are degenerate with them. Those within 0.3 eV can differ, since a flatter band nearby can outweigh that state.", "The rest of the states lies in shells that aren't named, such as most elements' outer s, or in no orbital, as between the atoms.", "The remaining notes are on the crystal's structure and ground state.", "In a crystal of molecules, the gap in r²SCAN+rVV10 was typically 35 to 45% narrower than by G₀W₀ in our tests."], "caution": "Some of these results are doubtful; see the notes after them.", "structure": {"cell": {"a": 6.533, "b": 7.211, "c": 12.919, "alpha": 98.35, "beta": 98.07, "gamma": 90.51}, "sites": [["C", "2i", 0.0296, 0.2703, 0.4802], ["C", "2i", 0.0633, 0.1866, 0.2958], ["C", "2i", 0.1279, 0.9102, 0.7211], ["C", "2i", 0.1424, 0.2739, 0.3979], ["C", "2i", 0.1438, 0.6967, 0.1179], ["C", "2i", 0.1647, 0.8192, 0.5393], ["C", "2i", 0.1747, 0.1976, 0.207], ["C", "2i", 0.244, 0.9123, 0.6388], ["C", "2i", 0.2886, 0.4708, 0.7379], ["C", "2i", 0.3491, 0.7698, 0.1017], ["C", "2i", 0.3645, 0.5858, 0.8402], ["C", "2i", 0.4229, 0.2191, 0.0371], ["H", "2i", 0.0203, 0.7644, 0.0721], ["H", "2i", 0.0884, 0.338, 0.559], ["H", "2i", 0.1115, 0.1207, 0.1303], ["H", "2i", 0.1318, 0.7296, 0.2017], ["H", "2i", 0.1211, 0.5468, 0.0907], ["H", "2i", 0.1354, 0.4137, 0.7414], ["H", "2i", 0.1908, 0.9806, 0.7994], ["H", "2i", 0.2923, 0.3455, 0.4116], ["H", "2i", 0.2826, 0.5561, 0.6745], ["H", "2i", 0.3953, 0.9811, 0.6533], ["H", "2i", 0.3921, 0.3556, 0.7214], ["O", "2i", 0.281, 0.1141, 0.9926], ["O", "2i", 0.4657, 0.8699, 0.1686], ["N", "2i", 0.2744, 0.5991, 0.924], ["N", "2i", 0.3421, 0.2994, 0.223], ["N", "2i", 0.4037, 0.7169, 0.0008], ["N", "2i", 0.4531, 0.3089, 0.1421], ["Cl", "2i", 0.3089, 0.8082, 0.4355]], "relaxed_in": "r²SCAN+rVV10", "starting_structure": "a measured one from the Crystallography Open Database"}, "values": {"filled_shells": {"C 2p": {"electrons_per_atom": 2.6, "centre_eV": -5.16, "lower_mark_eV": -9.3, "upper_mark_eV": -1.5}, "H 1s": {"electrons_per_atom": 0.7, "centre_eV": -5.51, "lower_mark_eV": -9.4, "upper_mark_eV": -3.2}, "O 2p": {"electrons_per_atom": 4.6, "centre_eV": -3.67, "lower_mark_eV": -6.9, "upper_mark_eV": -0.7}, "N 2p": {"electrons_per_atom": 3.1, "centre_eV": -5.01, "lower_mark_eV": -10.0, "upper_mark_eV": -0.8}, "Cl 3p": {"electrons_per_atom": 5.1, "centre_eV": -3.22, "lower_mark_eV": -6.5, "upper_mark_eV": -1.6}}, "shares_within_0.3_eV_of_the_valence_band_top_percent": {"C 2p": 42, "N 2p": 36, "O 2p": 12, "Cl 3p": 8, "the rest": 1}, "shares_within_0.3_eV_of_the_conduction_band_bottom_percent": {"C 2p": 68, "N 2p": 21, "O 2p": 5, "Cl 3p": 2, "H 1s": 1, "the rest": 4}, "shares_of_the_highest_filled_state_percent": {"C 2p": 42, "N 2p": 36, "O 2p": 11, "Cl 3p": 9, "the rest": 1}, "shares_of_the_lowest_empty_state_percent": {"C 2p": 69, "N 2p": 19, "O 2p": 5, "Cl 3p": 2, "H 1s": 1, "the rest": 4}}, "ground_state": {"method": "r²SCAN+rVV10", "program": "our DFT code", "energy_above_hull_meV_per_atom": 301, "magnetic_order": "none"}, "notes_on_the_results": {"notes": ["What a shell has below the lowest energy that is counted, as in the 2s bands of N, O and F, is left out, so its count can be short. That limit may run through a band here, so the marks and centres of N 2p may depend on it.", "The remaining notes are on the crystal's structure and ground state.", "Its volume ends 6% smaller than in the measured structure from which it began. The calculation leaves out thermal and zero-point expansion."]}, "run_times": {"this_property": ["Our DFT code, r²SCAN+rVV10 single point with density of states (60 atoms, 48 k-points, 360-point k-mesh for the density of states): 1.7 min on 16 vCPUs (AMD EPYC)."]}}